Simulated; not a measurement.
{"formula": "HoIrSi3", "space_group": "I4mm", "property": "Seebeck coefficient against doping and temperature", "of": {"carriers": "holes"}, "method": {"name": "Boltzmann equation at a constant relaxation time, on HSE06's bands without spin–orbit coupling, as our own script fitted them to its levels and r²SCAN's", "program": "Our DFT code and BoltzTraP2 26.3.1", "known_error": "In our tests on five undoped semimetals at 300 K, it had the wrong sign in two, and missed the measured coefficients by 8 to 79 μV/K, while it gave another, Fe₂VAl, a false gap of about 1 eV. In later tests with our DFT code on ScAs and WSi₂, whose bands overlap by over 1 eV, it had the right signs, and missed their small coefficients by up to 7 μV/K. Our only test on a doped crystal whose bands overlap by over 0.1 eV in r²SCAN was Cu₃SbSe₄, which is really a semiconductor, and there it missed measured coefficients by up to 370 μV/K. Those tests were with spin–orbit coupling."}, "notes": ["Each mass is that of one parabolic band with as many holes and the same conductivity or Seebeck coefficient. Those are of the holes alone, and count the undoped crystal's own among them.", "The values without an axis are for grains of all orientations side by side.", "While one sign of carrier conducts, the coefficient depends on how the relaxation time changes with energy, and not on its length. The second set of values has scattering in proportion to the density of states, which in doped crystals missed measurements by more, nearly always falling short, and sometimes had the wrong sign. Among undoped semimetals it had the measured sign in CoSi, NbP, NbAs, TaAs and ScAs, but on r²SCAN's bands not in Fe₂VAl.", "Doping only moves the Fermi level in the static crystal's bands, which is crude at 10²¹ per cm³. Phonon drag and polarons are left out, and whether the crystal can be so doped or so heated isn't calculated.", "The remaining notes are on the crystal's structure and ground state.", "Ho is calculated as trivalent, with its 4f electrons held in the core, so their moment and levels are left out. Its PAW file is pslibrary's, regenerated with an added f projector that was set by agreement with VASP.", "The ground state's values with spin–orbit coupling are our DFT code's without it, plus the changes that VASP finds in r²SCAN, since our DFT code can't add it with our PAW files that hold 4f electrons in the core."], "caution": "Some of these results are doubtful; see the notes after them.", "structure": {"cell": {"a": 4.156, "c": 9.771}, "sites": [["Ho", "2a", 0, 0, 0], ["Ir", "2a", 0, 0, 0.3451], ["Si", "2a", 0, 0, 0.5821], ["Si", "4b", 0, 0.5, 0.232]], "relaxed_in": "r²SCAN", "starting_structure": "a calculated one from the Materials Project"}, "values": {"net_doping_per_cm3": [1e+18, 1e+19, 1e+20, 1e+21], "seebeck_coefficient_microvolt_per_K": {"300 K": [2, 2, 2, 1], "600 K": [3, 3, 3, 2], "900 K": [4, 4, 4, 3]}, "seebeck_coefficient_with_scattering_by_density_of_states_microvolt_per_K": {"300 K": [4, 4, 4, 1], "600 K": [7, 7, 7, 3], "900 K": [9, 9, 9, 4]}, "seebeck_coefficient_by_axis_microvolt_per_K": {"a": {"300 K": [1, 1, 1, 1], "600 K": [2, 2, 2, 2], "900 K": [1, 1, 1, 1]}, "c": {"300 K": [2, 2, 2, 1], "600 K": [5, 5, 5, 3], "900 K": [8, 8, 8, 6]}}, "conductivity_over_relaxation_time_1e18_per_ohm_m_s": {"300 K": [410, 410, 410, 420], "600 K": [410, 410, 410, 420], "900 K": [410, 410, 410, 420]}, "conductivity_over_relaxation_time_by_axis_1e18_per_ohm_m_s": {"a": {"300 K": [410, 410, 410, 420], "600 K": [410, 410, 410, 420], "900 K": [410, 410, 410, 420]}, "c": {"300 K": [420, 420, 420, 430], "600 K": [410, 410, 420, 420], "900 K": [410, 410, 410, 420]}}, "undoped_seebeck_coefficient_microvolt_per_K": {"300 K": 2, "600 K": 3, "900 K": 4}, "undoped_seebeck_coefficient_with_scattering_by_density_of_states_microvolt_per_K": {"300 K": 4, "600 K": 7, "900 K": 9}, "undoped_seebeck_coefficient_by_axis_microvolt_per_K": {"a": {"300 K": 1, "600 K": 2, "900 K": 1}, "c": {"300 K": 2, "600 K": 5, "900 K": 8}}, "undoped_conductivity_over_relaxation_time_1e18_per_ohm_m_s": {"300 K": 410, "600 K": 410, "900 K": 410}, "undoped_conductivity_over_relaxation_time_by_axis_1e18_per_ohm_m_s": {"a": {"300 K": 410, "600 K": 410, "900 K": 410}, "c": {"300 K": 420, "600 K": 410, "900 K": 410}}, "undoped_carriers_of_each_sign_per_cm3": {"300 K": 3.5e+21, "600 K": 3.5e+21, "900 K": 3.5e+21}, "fermi_level_below_the_valence_band_top_eV": {"300 K": [1.02, 1.02, 1.03, 1.11], "600 K": [1.02, 1.02, 1.03, 1.11], "900 K": [1.02, 1.02, 1.03, 1.11]}, "conductivity_mass_in_electron_masses": {"300 K": [0.49, 0.49, 0.49, 0.49], "600 K": [0.49, 0.49, 0.49, 0.49], "900 K": [0.5, 0.5, 0.5, 0.5]}, "seebeck_mass_in_electron_masses": {"300 K": [0.85, 0.85, 0.84, 0.75], "600 K": [0.86, 0.86, 0.85, 0.75], "900 K": [0.82, 0.82, 0.82, 0.74]}, "highest_power_factor_over_relaxation_time_1e10_W_per_m_K2_s": {"300 K": 0.097, "600 K": 0.36, "900 K": 0.52}, "doping_at_that_power_factor_per_cm3": {"300 K": 1e+17, "600 K": 1e+17, "900 K": 1e+17}, "seebeck_coefficient_at_that_power_factor_microvolt_per_K": {"300 K": 2, "600 K": 3, "900 K": 4}, "overlap_of_these_bands_eV": 2.36}, "ground_state": {"method": "r²SCAN", "program": "our DFT code", "energy_above_hull_meV_per_atom": 15, "magnetic_order_without_4f_moments": "none"}, "notes_on_the_results": {"notes": ["The bands are r²SCAN's, corrected by a fit to HSE06's own levels at 80 k-points. Near the edges the fit misses a point that is left out of it by about 10 meV, on average.", "The bands have an overlap of 2.36 eV, against an overlap of 2.04 eV in r²SCAN. A narrow gap or an overlap can change much with the method, and these results with it. The 4f electrons of Ho are held in the core. That leaves out their moments, which would scatter the carriers, and their levels, which may lie in the gap and trap them.", "Within 0.3 eV of their top, the valence bands have maxima at a point near k = (0, 0, 0.85) (2 valleys). Here k is in the reciprocal axes of the conventional cell. Valleys with a barrier of under 15 meV between them count as one.", "These bands leave out spin–orbit coupling, which our DFT code can't give with the PAW files that we made to hold 4f in the core. It would change the coefficient wherever it splits or moves a band's edge. In VASP's r²SCAN, the bands have an overlap of 1.96 eV with it, and an overlap of 1.92 eV without.", "BoltzTraP2 interpolated the bands from 817 k-points that symmetry leaves distinct, and misses further points in and around the overlap by about 6 meV.", "If the real crystal has a gap, even HSE06 may leave it too narrow or closed, since the structure was relaxed without one, which can move the bonds that set it.", "The undoped crystal's own electrons and holes change the coefficient by 10 μV/K or more up to 10²¹ per cm³ at 300 K, up to 10²¹ at 600 K and up to 10²¹ at 900 K, and the second set's often at heavier doping and lower temperature too. Those values hang on the overlap, and on giving electrons and holes the same relaxation time.", "The undoped values hang on the overlap, and the coefficient above all on the assumption that electrons and holes have the same relaxation time.", "The highest power factor is sought among the dopings of 10¹⁷ to 10²¹ per cm³ that give the coefficient the carriers' own sign, and leave the Fermi level within 0.5 eV of the overlap. At 300, 600 and 900 K it is still rising at one of those limits. At 300, 600 and 900 K its coefficient is under 100 μV/K in size, so the carriers' own conduction of heat would leave a poor thermoelectric."]}, "run_times": {"this_property": ["Our DFT code, r²SCAN single point with band energies, 7 runs (5 atoms, 600 k-points): from 9 s (bands at 12 k-points) to 18 s (bands at 265 k-points) on 4 vCPUs (AMD EPYC), summing to 92 s.", "Gaussian-process model of a hybrid's correction to the bands, 4 runs: 1 to 2 s each on 4 vCPUs (AMD EPYC), summing to 7 s.", "Our DFT code, HSE06 single point with band energies, 3 runs (5 atoms, 75 k-points, light settings): from 67 s (bands at 28 k-points) to 77 s (bands at 20 k-points) on 16 vCPUs, summing to 3.5 min.", "BoltzTraP2, band interpolation and Boltzmann transport (5 atoms, 6 bands, 817 irreducible k-points): 44 s on 4 vCPUs (AMD EPYC).", "BoltzTraP2, band interpolation and search for valleys (5 atoms, 6 bands, 817 irreducible k-points): 39 s on 4 vCPUs (AMD EPYC).", "Together these used 69 vCPU-minutes."]}}